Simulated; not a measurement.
{"formula": "Bi2SnSe4", "space_group": "R-3m", "property": "spin–orbit splittings at the band edges", "method": {"name": "r²SCAN with spin–orbit coupling", "program": "dft", "known_error": "In our tests on 11 semiconductors with no atom heavier than tellurium, r²SCAN's split-off energies were typically 5% under the measured ones (in Carrier and Wei, arXiv:cond-mat/0403409), while its gaps are usually too narrow, and its spin splittings have had only one test against measurement (Sakano et al., arXiv:1205.3005)."}, "notes": ["The bands, and so the gap, were made self-consistent with spin–orbit coupling, with no atom moved.", "The crystal has an inversion, which with time reversal keeps every level twofold, so no band's spins are split.", "Coordinates of k are in the reciprocal axes of the conventional cell.", "The remaining notes are on the crystal's structure and ground state.", "The ground state's two gaps alone don't show whether spin–orbit coupling has inverted the bands.", "Without spin–orbit coupling, the gap in r²SCAN+rVV10 of a compound of Pb, Bi or Po can be far wider than the real one, as it is in PbTe and Bi₂Te₃.", "With spin–orbit coupling a gap in r²SCAN+rVV10 is usually too narrow, unless the bands are inverted, so it needn't be nearer the real one than the gap without."], "caution": "Some of these results are doubtful; see the notes after them.", "structure": {"cell": {"a": 4.168, "c": 39.7}, "sites": [["Bi", "6c", 0, 0, 0.4265], ["Sn", "3a", 0, 0, 0], ["Se", "6c", 0, 0, 0.1318], ["Se", "6c", 0, 0, 0.2892]], "relaxed_in": "r²SCAN+rVV10", "starting_structure": "a calculated one, made by putting other elements into a structure from the Materials Project or the Crystallography Open Database and relaxing it with the learned potential PET-OMat"}, "values": {"r²SCAN_gap_without_the_coupling_eV": 0.6, "r²SCAN_gap_with_the_coupling_eV": 0.1, "valence_top_at": "near k = (0, 0.33, 1.4)", "conduction_bottom_at": "zone-boundary point k = (0, 0, 1.5)", "valence_spin_splitting_meV": 0, "valence_spin_splitting_coefficient_α_eV_Å": 0, "conduction_spin_splitting_meV": 0, "conduction_spin_splitting_coefficient_α_eV_Å": 0}, "ground_state": {"method": "r²SCAN+rVV10", "program": "dft", "energy_above_hull_meV_per_atom": 10, "magnetic_order": "none"}, "notes_on_the_results": {"notes": ["In so narrow a gap the coupling may have inverted the bands, which this calculation doesn't check.", "Without the coupling, the conduction edge at the zone-boundary point k = (0, 0, 1.5) has three levels within 1.05 eV. With it, the second pair of levels there lies 964 meV higher than the first, and the third 1.37 eV higher. The closest fit to one threefold level has a split-off energy of 666 meV. That doesn't count as a value, since levels so far apart may be unrelated, and fit by chance.", "Without the coupling, the valence edge isn't a threefold level that lies clear of the other bands, so it gets no split-off energy."]}, "run_times": {"this_property": ["r²SCAN single point, 2 runs (7 atoms): 8 s (64 k-points) and 8 s (196 k-points) on 4 vCPUs (AMD EPYC).", "r²SCAN single point with band energies, 3 runs (7 atoms, 128 k-points): from 11 s (bands at 7 k-points) to 21 s (bands at 89 k-points) on 4 vCPUs (AMD EPYC), summing to 45 s.", "r²SCAN+SOC single point with band energies (7 atoms, 100 k-points, with a search for the band edges over many further k-points): 14 s on 16 vCPUs (AMD EPYC).", "Together these used 7.8 vCPU-minutes."]}}